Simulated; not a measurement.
{"formula": "K3EuSi2O7", "space_group": "P6_3/mmc", "property": "magnetic ordering temperature, exchange couplings and magnons", "method": {"name": "r²SCAN+U (U = 5.4 eV on Eu) linear response, with a classical Monte Carlo", "program": "The DFT code and UppASD 6.0.2", "known_error": "Our tests had too few crystals with such spins to give its error."}, "notes": ["These values belong to the calculated collinear order, which may well not be the real one, and another order would have others.", "The spins are turned slightly, with all the electrons free to relax, and the energy is mapped on E = −Σ J e·e over pairs of unit vectors, so a positive J favours parallel spins.", "The response is on a k-mesh of 50 points, with 272 empty bands and a smearing of 0.05 eV.", "The remaining notes are on the crystal's structure and ground state.", "r²SCAN puts Eu's filled 4f levels too high, which narrows the gap of a compound of divalent Eu or closes it, and its volume can be 5% too small. It also binds trivalent Eu too weakly, by about 0.6 eV for each Eu atom beyond its usual error, in our test against measurement.", "Beside the open 4f shell of trivalent Ce, Eu or Yb, the gap in r²SCAN usually opens at the 4f levels, and was 4 to 8 times too narrow in our tests on five oxides.", "r²SCAN can choose the wrong magnetic order, or give one to a crystal that really has none."], "caution": "Some of these results are doubtful; see the notes after them.", "values": {"curie_temperature_K": null}, "structure": {"cell": {"a": 5.842, "c": 14.221}, "sites": [["K", "2b", 0, 0, 0.25], ["K", "4f", "1/3", "2/3", 0.587], ["Eu", "2a", 0, 0, 0], ["Si", "4f", "1/3", "2/3", 0.1341], ["O", "2c", "1/3", "2/3", 0.25], ["O", "12k", 0.1812, 0.3624, 0.0981]], "relaxed_in": "r²SCAN", "starting_structure": "a guess, made by putting other elements into another crystal's structure, and relaxing or resizing it with learned potentials"}, "ground_state": {"method": "r²SCAN", "program": "dft", "energy_above_hull_meV_per_atom": 0, "magnetic_order": "ferromagnetic", "kind_of_order_is_decided_in_this_method": false}, "notes_on_the_results": {"notes": ["In this calculation it is an insulator. Its spins are Eu 6.00 μB, with what they induce around them.", "No coupling reaches 0.01 meV, so its spins are as good as free, and there are no values.", "In our tests this response put near neighbours' couplings up to about 4 meV too far in favour of the order that it started from. With couplings as weak as these, that can decide whether the order is stable, and raise its temperature and its magnons' energies and speeds.", "The remaining notes are on the crystal's structure and ground state.", "Its Eu has a moment of about 6 μB, which marks it as trivalent, or nearly so. The real trivalent ion has no moment in its ground state, since its orbital moment, which is left out here, cancels its spin. r²SCAN also puts its one empty majority-spin 4f level at or just above the Fermi level, which closes any real gap or makes it far too narrow.", "The magnetic order is undecided, since the lowest states are too close to rank with confidence.", "The gap depends on the order: in r²SCAN and on the same k-points, another state, with opposed spins and no net moment, has a gap that is 0.06 eV wider."]}, "run_times": {"this_property": ["r²SCAN+U single point (26 atoms, 50 k-points, spin-polarised, light settings): 43 s on 4 vCPUs (Intel Xeon).", "r²SCAN+U single point with exchange couplings (26 atoms, 50 k-points, spin-polarised): 4.8 min on 16 vCPUs (Intel Xeon).", "Together these used 79 vCPU-minutes."]}}